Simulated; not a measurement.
{"what": "The passage of one Ti atom through monolayer h-BN with a single B vacancy whose 3 rim atoms are replaced by O.", "series": ["Metals through monolayer h-BN with a single B vacancy whose 3 rim atoms are replaced by O (the metal changes)", "Ti through openings in monolayer h-BN (the opening changes)"], "method": "Plane-wave PAW DFT in our DFT code, with a smooth cutoff about 540 eV, Gaussian smearing of 0.01 eV, a dipole correction and a search for lower electronic states at each minimum and top. Structures, and every value that names no other method, are from r²SCAN+rVV10 on Γ alone, at its own lattice constant. The values of HSE06+rVV10, rev-vdW-DF2, RPBE are single points at those structures, and not their own minima or saddles. HSE06's rVV10 has our DFT code's own fitted damping. RPBE has no dispersion. The periodic cell is neutral, with one guest, and the sheet free-standing, with no substrate, metal film or field. Energies are static, with no zero-point or thermal terms, and with collinear spin and no spin–orbit coupling.", "search": "The learned potential PET-MAD-S 1.6 proposed the structures: it dropped the atom on up to ten spots of each face (or of one, where they're alike) and put it at 16 random places in the sheet, all within 2.3 Å of the defect's middle, and relaxed 13 ways through, of which 1 had its minima relaxed in DFT. The minima and tops given here were then relaxed in r²SCAN+rVV10, with every atom free and the cell fixed, the tops by a climbing elastic band. The atom was also dropped into the widest channel in r²SCAN+rVV10 itself. The path is the lowest over all those hops, which may be joined through copies by symmetry. Hops that looked far lower than the highest weren't climbed. No path was tried on which the atom stays behind in place of one of the sheet's, so a lower route may exist.", "lab_check": "The barriers are unchecked, as we found no measured one for a metal's passage through a known opening. Against related measurements, mostly on supported sheets or bulk crystals, r²SCAN+rVV10 missed two of our marks. Taking a top under the free atom's energy plus 0.3 eV as passable, it gave 4 of 5 reported outcomes (3 of them inferred with DFT's help), but not the only one that was blocked, Au at bilayer silica. For K on graphene it gave a binding 46% (0.46 eV) stronger, and a height just over 7% lower, than those on graphite, against marks of 25% and 7%. It met our marks on 6 bond lengths in graphene's holes (1.2% off on average; 4 are EXAFS fits of N-doped carbon powders) and on adatoms' sites and magnetism (5 of 6 right, but not Co's site).", "known_errors": "The search can miss a lower path or minimum. A second one, with other random starts and twice the effort, moved 5 of 58 random cases' barriers by over 0.1 eV: one down by 0.4 eV (53%), and four up by 8 to 14%. Another learned potential led DFT to a barrier over 0.1 eV lower in 2 of 27 (by 4 to 5%), and to such a deeper minimum in 1 of 28 (by 7% of its binding). Cells about twice as large moved 10 barriers by 0.05 eV on average (1.5% of their mean, but 45% of the smallest), and their binding energies by up to 7%, though the cases that depend most on the k-mesh weren't among them. In 4 cases VASP, on the same structures, differed by up to 0.02 eV in the barrier (at most 8%) and up to 0.13 eV in the binding energy (29% of that one).", "definitions": "A minimum counts if the guest has pulled none of the sheet's atoms from its place and lies within 3.1 Å of the defect's axis, or else only where no other was found. A landing is the lowest such one that an atom dropped from that side relaxed into, which can lie within the sheet, or at which the proposed paths stopped at over 0.5 Å from the middle on that side, if the way from there has the same top. A barrier is the path's top over that landing, so it leaves out the energy to get away again afterwards. The binding energy is the free atom's and the empty sheet's, less that of the deepest minimum that counts, which needn't lie on the path. A height is over the sheet's middle plane, as that lies about the atom. The solid metal is hcp Ti.", "empty_sheet": {"cell": "O3B35N33", "unstrained_lattice_constant_A": 2.499, "faces_are_alike": true, "widest_straight_channel_radius_to_the_nuclei_A": 1.54, "buckling_A": 0.01, "cell_moment_muB": {"r²SCAN+rVV10": 0.0, "HSE06+rVV10": 0.0, "rev-vdW-DF2": 0.0, "RPBE": 0.0}, "highest_filled_and_lowest_empty_level_from_the_upper_vacuum_eV": {"r²SCAN+rVV10": [-6.14, -0.83], "HSE06+rVV10": [-6.69, -1.02]}, "about": "This is the lowest form that was found from starts near the plain cut. One whose atoms have hopped to other sites could be lower.", "largest_move_as_the_opening_relaxed_A": 0.1}, "free_atom_moment_muB": {"r²SCAN+rVV10": 4.0, "HSE06+rVV10": 2.0, "rev-vdW-DF2": 3.47, "RPBE": 3.67}, "outcome": "In its deepest minimum the guest has opened a bond of the sheet, and pushed one O 2.3 Å from its site. That minimum still counts, as each atom keeps at least half of its bonds.", "energies": {"binding_energy_eV": {"r²SCAN+rVV10": 1.24, "HSE06+rVV10": 0.98, "rev-vdW-DF2": 1.68, "RPBE": 1.19}, "top_over_the_free_atom_eV": {"r²SCAN+rVV10": 0.53, "HSE06+rVV10": 0.79, "rev-vdW-DF2": 0.47, "RPBE": 1.01}, "deepest_minimum_over_the_solid_metal_eV": {"r²SCAN+rVV10": 3.64}, "top_over_the_solid_metal_eV": {"r²SCAN+rVV10": 5.4}, "deepest_minimum_over_an_adatom_on_the_perfect_sheet_eV": {"r²SCAN+rVV10": -0.4, "HSE06+rVV10": -0.28, "rev-vdW-DF2": -0.77, "RPBE": -0.82}, "top_over_an_adatom_on_the_perfect_sheet_eV": {"r²SCAN+rVV10": 1.36, "HSE06+rVV10": 1.49, "rev-vdW-DF2": 1.38, "RPBE": 1.38}}, "landing_from_above": {"height_A": 1.04, "nearest_neighbours_A": {"O": [1.83, 2.19, 2.27], "B": [2.19, 2.42]}, "guest_hirshfeld_moment_muB": 1.56, "guest_bader_charge_e": 1.27, "sheet_bonds_opened": ["B–O from 1.37 to 2.88 Å"], "largest_move_of_a_sheet_atom_A": 2.32, "cell_moment_muB": {"r²SCAN+rVV10": 2.0, "HSE06+rVV10": 2.0, "rev-vdW-DF2": 2.0, "RPBE": 2.0}, "highest_filled_and_lowest_empty_level_from_the_upper_vacuum_eV": {"r²SCAN+rVV10": [-3.0, -1.86], "HSE06+rVV10": [-3.47, -1.61]}}, "top_of_the_path": {"height_A": 1.47, "nearest_neighbours_A": {"O": [1.93, 2.18, 2.21]}, "guest_hirshfeld_moment_muB": 2.56, "guest_bader_charge_e": 0.86, "sheet_bonds_opened": ["B–O from 1.37 to 2.18 Å"], "largest_move_of_a_sheet_atom_A": 1.39, "cell_moment_muB": {"r²SCAN+rVV10": 2.0, "HSE06+rVV10": 2.0, "rev-vdW-DF2": 2.0, "RPBE": 2.0}, "highest_filled_and_lowest_empty_level_from_the_upper_vacuum_eV": {"r²SCAN+rVV10": [-3.08, -2.02], "HSE06+rVV10": [-3.37, -1.62]}, "energy_of_bending_the_sheet_alone_eV": 4.59}, "path": {"about": "From above to below, in r²SCAN+rVV10. Energies count from the landing from above, and the images' include the smearing's entropy.", "steps": [{"minimum_eV": 0.0, "height_A": 1.04, "nearest_neighbours_A": {"O": [1.83, 2.19, 2.27], "B": [2.19, 2.42]}}, {"hop": "climbed", "top_eV": 1.77, "images_height_A": [1.04, 0.9, 1.47, 1.62, 1.71, 1.62], "images_eV": [0.0, 0.17, 1.77, 0.89, 0.12, 0.07], "images_cell_moment_muB": [2.0, 0.0, 2.0, 4.0, 4.0, 4.0]}, {"minimum_eV": 0.07, "height_A": 1.62, "nearest_neighbours_A": {"O": [2.23, 2.3, 2.3]}}, {"hop": "a copy of another by symmetry", "top_eV": 1.36, "images_height_A": [1.62, 1.55, 1.17, 0.58, -0.5, -0.95, -1.04], "images_eV": [0.07, 0.2, 0.9, 1.36, 0.56, 0.13, 0.0], "images_cell_moment_muB": [4.0, 4.0, 2.0, 2.0, 2.0, 2.0, 2.0]}, {"minimum_eV": 0.0, "height_A": -1.04, "nearest_neighbours_A": {"O": [1.83, 2.19, 2.27], "B": [2.19, 2.42]}}], "crosses_this_far_from_the_axis_A": 0.7}, "structures": {"about": "Cartesian positions in Å, from r²SCAN+rVV10, of the guest and of 24 of the sheet's atoms about its way.", "cell": [[14.996, 0.0, 0.0], [-7.498, 12.987, 0.0], [0.0, 0.0, 14.0]], "empty": ["O 1.34 -0.77 0.00", "B -1.22 2.17 0.00", "O 0.00 1.54 0.00", "N -1.25 3.62 0.00", "B 1.27 -2.14 0.00", "N 2.51 -2.89 0.00", "B 2.49 -0.03 0.00", "N 3.76 -0.73 0.00", "B 1.22 2.17 0.00", "N 2.46 1.42 0.00", "B 0.00 4.34 0.00", "N 1.25 3.62 0.00", "B 3.76 -2.17 0.00", "B 3.72 2.15 0.00", "N -3.76 -0.73 0.00", "B -3.76 -2.17 0.00", "N -2.51 -2.89 0.00", "B -2.49 -0.03 0.00", "O -1.34 -0.77 0.00", "B -3.72 2.15 0.00", "N -2.46 1.42 0.00", "B 0.00 -4.30 0.00", "B -1.27 -2.14 0.00", "N 0.00 -2.84 0.00"], "landing_from_above": ["Ti 0.57 -0.09 1.42", "O 1.05 -1.72 2.10", "B -1.21 2.21 0.04", "O 0.04 1.58 0.11", "N -1.24 3.63 -0.10", "B 1.22 -2.36 0.89", "N 2.51 -2.91 0.44", "B 2.46 0.05 0.31", "N 3.72 -0.69 0.20", "B 1.28 2.24 -0.09", "N 2.49 1.48 -0.08", "B 0.01 4.37 -0.18", "N 1.26 3.66 -0.24", "B 3.72 -2.15 0.28", "B 3.75 2.19 -0.16", "N -3.73 -0.71 0.04", "B -3.75 -2.16 -0.04", "N -2.50 -2.88 -0.04", "B -2.48 -0.02 0.15", "O -1.31 -0.78 0.34", "B -3.71 2.16 0.02", "N -2.43 1.43 0.11", "B 0.00 -4.32 0.03", "B -1.26 -2.20 0.18", "N -0.02 -2.89 0.25"], "top_of_the_path": ["Ti 0.04 0.23 1.67", "O 1.41 -1.09 1.35", "B -1.24 2.20 -0.10", "O 0.00 1.55 -0.07", "N -1.25 3.63 -0.17", "B 1.29 -2.21 0.61", "N 2.51 -2.90 0.16", "B 2.50 -0.01 -0.21", "N 3.75 -0.72 -0.09", "B 1.25 2.20 -0.08", "N 2.46 1.44 -0.07", "B 0.00 4.35 -0.15", "N 1.25 3.63 -0.13", "B 3.74 -2.16 0.01", "B 3.73 2.16 -0.04", "N -3.75 -0.72 0.04", "B -3.75 -2.17 0.03", "N -2.50 -2.89 0.09", "B -2.51 -0.03 0.11", "O -1.33 -0.77 0.27", "B -3.73 2.16 -0.02", "N -2.45 1.43 0.01", "B 0.00 -4.31 0.15", "B -1.26 -2.18 0.24", "N -0.01 -2.86 0.33"]}, "run_times": ["relaxation with r²SCAN+rVV10 in our DFT code (2 atoms): 4 s on 8 vCPUs (AMD EPYC).", "starting structures, relaxed by the learned potential PET-MAD-S 1.6 (71 atoms): 59 s on 4 vCPUs (AMD EPYC).", "r²SCAN+rVV10 relaxations in our DFT code, with searches for lower electronic states, 9 runs (71 to 72 atoms): 30 to 476 s each on 16 vCPUs (AMD EPYC, Intel Xeon).", "a search for resting places and paths, by the learned potential PET-MAD-S 1.6 (72 atoms): 1,422 s on 8 vCPUs (AMD EPYC).", "r²SCAN+rVV10 climbing elastic band in our DFT code, with a search for lower electronic states at its top, 2 runs (72 atoms): 1,379 to 1,409 s each on 16 vCPUs (AMD EPYC).", "single points in our DFT code, with searches for lower electronic states, by r²SCAN+rVV10, rev-vdW-DF2, RPBE, 4 runs (1 to 72 atoms): 58 to 559 s each on 16 vCPUs (AMD EPYC, Intel Xeon).", "HSE06+rVV10 single point in our DFT code, started from r²SCAN+rVV10's, with searches for lower electronic states, 4 runs (1 to 72 atoms): 20 to 48 s each on one H200.", "single points in our DFT code, with searches for lower electronic states, by r²SCAN+rVV10 (71 atoms): 60 s on 16 vCPUs (Intel Xeon).", "r²SCAN+rVV10 single points of the free atom in our DFT code, from 2 starts of its spin, with searches for lower electronic states (1 atoms): 177 s on 8 vCPUs (Intel Xeon).", "rev-vdW-DF2 single points of the free atom in our DFT code, from 2 starts of its spin, with searches for lower electronic states (1 atoms): 237 s on 8 vCPUs (Intel Xeon).", "RPBE single points of the free atom in our DFT code, from 2 starts of its spin, with searches for lower electronic states (1 atoms): 212 s on 8 vCPUs (Intel Xeon).", "HSE06+rVV10 single points of the free atom in our DFT code, from 2 starts of its spin, with searches for lower electronic states (1 atoms): 242 s on 8 vCPUs (AMD EPYC).", "r²SCAN+rVV10 relaxation of the solid metal in our DFT code (2 atoms): 27 s on 8 vCPUs (AMD EPYC)."]}